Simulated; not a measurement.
{"material": "amorphous Ti₀.₈Hf₀.₂O₂ on monolayer WS₂", "family": "amorphous insulators on monolayer channels", "design": {"channel": "WS2", "host": "Ti", "guest": "Hf", "share": 0.2, "nitrogen": 0}, "what": "one periodic stack of amorphous Ti₀.₈Hf₀.₂O₂ and monolayer WS₂, with two interfaces", "formula": "Hf8Ti32W12H8O84S24", "method": "A stack is periodic, with one perfect trigonal prismatic sheet of 12 formula units between the two faces of a film of the insulator. The film was melted and quenched alone by the learned potential PET-MAD, with every mass set to 25 u, and four hydrogens on each face, which extra anions balance (two H₂O in an oxide). Restraints kept it within 21 Å, the anions apart, and each hydrogen on an anion near its face. That potential, with D3's dispersion, laid the sheet on the film and set the stack's height. Then r²SCAN+rVV10 relaxed its atoms for up to about eight steps at Γ, and r²SCAN at one other k-point lined up the sheet and the film's middle by the potentials at their atoms. The insulator's edges are medians over 6 cells of the glass alone, which PET-MAD quenched and r²SCAN relaxed. They are from PBE0 with 1/ε∞ of exact exchange, in one snapshot of PET-MAD's zero-point and 300 K vibrations. The sheet is cut from the 2H crystal, as r²SCAN+rVV10 relaxes that. Its edges are the free sheet's in HSE06, each moved as spin–orbit coupling moves r²SCAN's. The code is our DFT code, but for the crystal, the spin–orbit shifts and the glass's ε∞, which are VASP's.", "check_against_measurements": {"summary": "This method failed its check, against 20 barriers for holes by photoemission on MoS₂ and WS₂ of one or more layers. A change of insulator was 1.31 eV off (root mean square), where 0.5 was allowed and predicting no change gives 1.28. The values were 1.0 eV off, and the worst, one each of TiO₂ and ZnO, 2.5 eV. Three changes of channel on silica were 0.95 eV off, against 0.57. Six conduction edges by internal photoemission were from 0.4 eV too low to 1.4 eV too high. These figures are from before hydrogen was tethered to the anions in the melt. The channel's gap, which the barrier for electrons subtracts, is unchecked, as are the density, the permittivity and the bonds.", "properties": {}}, "caveats": ["The barriers rest on the dipoles of the film's faces, which the potential and the assumed amount of hydrogen set, and the standard errors leave that out. The potential feels no long-range field, and nothing keeps a film unpolarised. So a stack's barriers are for the film's middle, between faces whose own can differ by 2 eV. An insulator that is grown on a sheet may meet it quite differently, and its screening of the sheet's gap isn't included.", "A stack has a gap if r²SCAN gives it over 0.3 eV at its one k-point. The others are averaged in, and the mean is unsound if they are the majority.", "By our own rule, a cell is partly crystallised if its cations' strongest Bragg peak is over half a perfect crystal's. Glassy ones have 0.15 to 0.4 of it, and some lie between.", "The hybrid's gaps of these glasses can miss those of real films by about 2 eV either way. Silica's is 9.9 eV against a measured 8.9 (Afanas'ev and Stesmans, 2000).", "The quick quench leaves defects in some films, such as molecules of water, or silicon with under four anions."], "this_stack": {"electron_barrier_ev": 0.145, "hole_barrier_ev": 2.571, "r2scan_gap_at_one_k_point_ev": 1.574}, "mean_of_all_stacks": {"electron_barrier_ev": 0.194, "hole_barrier_ev": 2.522, "percent_with_a_gap": 100.0}, "partly_crystallised": false, "strongest_bragg_peak_of_the_cations": 0.183, "closest_pair_across_without_hydrogen": {"atoms": "S–O", "angstrom": 2.8}, "hydrogens_on_no_anion": 0, "quench_ps": 13.8, "structure_from_learned_potential": {"lattice_angstrom": [[10.97, 0.0, 0.0], [-5.485, 9.5, 0.0], [0.0, 0.0, 23.845]], "sites_fractional": [["W", 0.1579, 0.6469, 0.0626], ["S", 0.8211, 0.3093, 0.9988], ["S", 0.8245, 0.3135, 0.1285], ["W", 0.325, 0.9805, 0.0625], ["S", 0.9913, 0.6471, 0.9975], ["S", 0.9916, 0.6478, 0.1282], ["W", 0.1588, 0.1473, 0.0626], ["S", 0.8255, 0.8141, 0.9966], ["S", 0.8259, 0.8151, 0.1279], ["W", 0.3253, 0.4802, 0.0628], ["S", 0.9923, 0.1478, 0.997], ["S", 0.991, 0.1478, 0.127], ["W", 0.4912, 0.8128, 0.0626], ["S", 0.1581, 0.4803, 0.9973], ["S", 0.1578, 0.4803, 0.1281], ["W", 0.4912, 0.3137, 0.0631], ["S", 0.1583, 0.9807, 0.9969], ["S", 0.1588, 0.9805, 0.1275], ["W", 0.6586, 0.6477, 0.0624], ["S", 0.3254, 0.3138, 0.9972], ["S", 0.3242, 0.3131, 0.1284], ["W", 0.8249, 0.9801, 0.0622], ["S", 0.4914, 0.6467, 0.997], ["S", 0.4921, 0.6473, 0.1282], ["W", 0.656, 0.145, 0.0636], ["S", 0.3247, 0.8132, 0.9972], ["S", 0.3245, 0.8136, 0.1281], ["W", 0.8249, 0.4802, 0.0628], ["S", 0.492, 0.1477, 0.9975], ["S", 0.4904, 0.1473, 0.1287], ["W", 0.9917, 0.8143, 0.0625], ["S", 0.6588, 0.4798, 0.9973], ["S", 0.6588, 0.4813, 0.1281], ["W", 0.9913, 0.3138, 0.0625], ["S", 0.6576, 0.98, 0.9972], ["S", 0.6584, 0.9791, 0.1282], ["O", 0.1222, 0.3824, 0.6197], ["O", 0.8623, 0.0738, 0.8758], ["O", 0.8093, 0.2289, 0.7816], ["Ti", 0.4313, 0.0493, 0.6277], ["O", 0.517, 0.3425, 0.3763], ["Ti", 0.4149, 0.7347, 0.8072], ["O", 0.4068, 0.1006, 0.7955], ["O", 0.3461, 0.0604, 0.2623], ["O", 0.6631, 0.2422, 0.2929], ["Hf", 0.9024, 0.2838, 0.8557], ["O", 0.4294, 0.9153, 0.6858], ["O", 0.3238, 0.0779, 0.6963], ["O", 0.9687, 0.3605, 0.4126], ["O", 0.5362, 0.2502, 0.6075], ["O", 0.652, 0.8287, 0.6453], ["O", 0.6789, 0.6048, 0.7513], ["Ti", 0.975, 0.1681, 0.3657], ["O", 0.5263, 0.3687, 0.2556], ["Ti", 0.3421, 0.9029, 0.3946], ["Ti", 0.4578, 0.3718, 0.6292], ["Hf", 0.0281, 0.6903, 0.3517], ["Ti", 0.1262, 0.9426, 0.6603], ["Hf", 0.1476, 0.935, 0.4744], ["O", 0.5665, 0.6704, 0.4152], ["Ti", 0.5252, 0.5649, 0.4884], ["O", 0.3292, 0.541, 0.8045], ["O", 0.859, 0.4642, 0.7241], ["Ti", 0.1453, 0.4053, 0.7727], ["O", 0.1169, 0.3623, 0.5116], ["O", 0.4824, 0.3485, 0.7051], ["Ti", 0.5154, 0.6762, 0.6026], ["Ti", 0.5122, 0.2212, 0.4375], ["O", 0.0411, 0.7794, 0.5292], ["O", 0.2631, 0.7342, 0.3514], ["O", 0.3108, 0.8876, 0.4752], ["Hf", 0.1372, 0.014, 0.2932], ["O", 0.9537, 0.1495, 0.4528], ["O", 0.5164, 0.7222, 0.5231], ["O", 0.3265, 0.1351, 0.4579], ["O", 0.0738, 0.652, 0.6523], ["O", 0.9462, 0.6637, 0.8008], ["Ti", 0.7576, 0.7148, 0.4172], ["O", 0.7884, 0.5229, 0.5777], ["O", 0.3726, 0.4023, 0.4585], ["Hf", 0.6251, 0.9397, 0.7125], ["O", 0.3574, 0.6894, 0.6078], ["O", 0.836, 0.662, 0.3649], ["O", 0.6713, 0.135, 0.8677], ["O", 0.0669, 0.0622, 0.2267], ["O", 0.1354, 0.0935, 0.7728], ["O", 0.9477, 0.4945, 0.3131], ["Ti", 0.7766, 0.1788, 0.4468], ["O", 0.1661, 0.2647, 0.3973], ["Ti", 0.3737, 0.6593, 0.3862], ["O", 0.7192, 0.2949, 0.4046], ["O", 0.2973, 0.217, 0.3188], ["O", 0.2549, 0.5763, 0.4411], ["O", 0.1565, 0.8947, 0.3913], ["Ti", 0.9727, 0.6632, 0.5857], ["O", 0.7948, 0.0805, 0.6714], ["O", 0.9293, 0.4468, 0.901], ["O", 0.9155, 0.1284, 0.5726], ["O", 0.5159, 0.7339, 0.746], ["O", 0.4494, 0.0783, 0.3691], ["O", 0.9605, 0.2647, 0.3079], ["O", 0.0998, 0.0798, 0.5111], ["Ti", 0.488, 0.2274, 0.3054], ["O", 0.4759, 0.8474, 0.4145], ["Ti", 0.811, 0.294, 0.3388], ["O", 0.697, 0.5778, 0.8626], ["O", 0.9627, 0.9018, 0.8498], ["O", 0.5814, 0.1048, 0.4702], ["Ti", 0.181, 0.5746, 0.6308], ["O", 0.514, 0.5123, 0.5665], ["Ti", 0.1306, 0.2536, 0.6673], ["Ti", 0.3331, 0.2135, 0.7606], ["O", 0.2658, 0.7672, 0.7894], ["Ti", 0.8498, 0.976, 0.6227], ["O", 0.9907, 0.0243, 0.3397], ["Ti", 0.8221, 0.2758, 0.7], ["Ti", 0.6993, 0.3431, 0.5575], ["O", 0.8392, 0.3166, 0.5125], ["O", 0.0681, 0.2607, 0.8272], ["Ti", 0.6824, 0.9719, 0.846], ["Ti", 0.3365, 0.9426, 0.7466], ["O", 0.0737, 0.813, 0.2857], ["Ti", 0.6131, 0.1781, 0.7979], ["O", 0.0588, 0.5395, 0.5598], ["Ti", 0.3532, 0.3605, 0.3706], ["O", 0.0073, 0.286, 0.7148], ["O", 0.0432, 0.4752, 0.8029], ["O", 0.2559, 0.3401, 0.7245], ["O", 0.417, 0.3588, 0.8056], ["O", 0.9115, 0.8743, 0.4501], ["O", 0.8165, 0.8674, 0.5619], ["Ti", 0.0642, 0.4973, 0.4626], ["Hf", 0.4727, 0.5199, 0.7451], ["O", 0.7172, 0.989, 0.4864], ["O", 0.7772, 0.1111, 0.3752], ["Hf", 0.5045, 0.9045, 0.5008], ["O", 0.25, 0.9643, 0.6027], ["Ti", 0.7729, 0.5308, 0.7819], ["Ti", 0.8868, 0.9897, 0.5009], ["O", 0.0317, 0.0537, 0.6605], ["O", 0.1426, 0.8471, 0.7252], ["O", 0.4616, 0.543, 0.6606], ["O", 0.5352, 0.9566, 0.7887], ["O", 0.034, 0.6273, 0.4345], ["O", 0.595, 0.3381, 0.5], ["O", 0.8341, 0.3148, 0.6212], ["Ti", 0.9638, 0.3198, 0.5681], ["Ti", 0.9728, 0.0464, 0.8119], ["O", 0.7039, 0.6029, 0.4772], ["Ti", 0.1715, 0.2556, 0.4752], ["O", 0.7812, 0.9631, 0.7793], ["O", 0.5401, 0.7987, 0.8668], ["O", 0.9649, 0.7995, 0.6355], ["O", 0.3656, 0.5164, 0.341], ["O", 0.6294, 0.1601, 0.7127], ["O", 0.193, 0.5554, 0.7097], ["O", 0.6664, 0.3529, 0.8141], ["O", 0.5113, 0.9905, 0.5777], ["Hf", 0.0676, 0.6338, 0.7422], ["O", 0.2775, 0.2604, 0.6202], ["H", 0.3653, 0.9902, 0.2476], ["H", 0.015, 0.4741, 0.2953], ["H", 0.6209, 0.4231, 0.2416], ["H", 0.014, 0.1089, 0.2337], ["H", 0.7407, 0.567, 0.8961], ["H", 0.6004, 0.5002, 0.8643], ["H", 0.9855, 0.5361, 0.8824], ["H", 0.9734, 0.8257, 0.833]]}, "structure_after_r2scan": {"lattice_angstrom": [[10.97, 0.0, 0.0], [-5.485, 9.5, 0.0], [0.0, 0.0, 23.845]], "sites_fractional": [["W", 0.1625, 0.6265, 0.0589], ["S", 0.8277, 0.29, 0.9935], ["S", 0.8295, 0.2923, 0.1247], ["W", 0.329, 0.9592, 0.0591], ["S", 0.9963, 0.6285, 0.994], ["S", 0.996, 0.626, 0.1252], ["W", 0.1632, 0.1263, 0.0593], ["S", 0.8296, 0.7927, 0.9931], ["S", 0.8291, 0.7938, 0.1251], ["W", 0.3292, 0.4588, 0.0589], ["S", 0.9976, 0.1259, 0.9931], ["S", 0.9948, 0.1273, 0.1235], ["W", 0.4954, 0.792, 0.0587], ["S", 0.1629, 0.4601, 0.9926], ["S", 0.1621, 0.4591, 0.1245], ["W", 0.4954, 0.2924, 0.0595], ["S", 0.1625, 0.9594, 0.9934], ["S", 0.1634, 0.9598, 0.1251], ["W", 0.6629, 0.6265, 0.0591], ["S", 0.3296, 0.2923, 0.9932], ["S", 0.3289, 0.2927, 0.1254], ["W", 0.8289, 0.9593, 0.0585], ["S", 0.4961, 0.6252, 0.993], ["S", 0.4955, 0.6256, 0.1247], ["W", 0.6618, 0.1249, 0.0591], ["S", 0.3289, 0.7928, 0.9929], ["S", 0.3293, 0.7924, 0.1248], ["W", 0.83, 0.4595, 0.0589], ["S", 0.4953, 0.126, 0.9934], ["S", 0.4958, 0.1257, 0.1251], ["W", 0.9962, 0.7937, 0.0597], ["S", 0.6626, 0.4589, 0.9938], ["S", 0.6635, 0.4597, 0.1248], ["W", 0.9959, 0.2928, 0.0584], ["S", 0.6618, 0.9589, 0.9929], ["S", 0.6621, 0.9584, 0.1247], ["O", 0.1163, 0.3856, 0.6222], ["O", 0.8615, 0.0835, 0.8769], ["O", 0.8081, 0.2377, 0.7843], ["Ti", 0.4279, 0.054, 0.6278], ["O", 0.5157, 0.3474, 0.3775], ["Ti", 0.4144, 0.7429, 0.8088], ["O", 0.4032, 0.1056, 0.7958], ["O", 0.3483, 0.0643, 0.2637], ["O", 0.6638, 0.2482, 0.2947], ["Hf", 0.899, 0.2948, 0.8584], ["O", 0.4295, 0.9232, 0.6863], ["O", 0.3216, 0.0843, 0.6964], ["O", 0.9655, 0.3663, 0.4159], ["O", 0.5327, 0.2549, 0.609], ["O", 0.6505, 0.8361, 0.6459], ["O", 0.6803, 0.6128, 0.7527], ["Ti", 0.9743, 0.1693, 0.3662], ["O", 0.5267, 0.3768, 0.2582], ["Ti", 0.3423, 0.9095, 0.395], ["Ti", 0.4565, 0.3792, 0.6302], ["Hf", 0.0282, 0.6955, 0.3522], ["Ti", 0.1245, 0.9487, 0.6614], ["Hf", 0.1467, 0.9386, 0.4748], ["O", 0.5653, 0.6733, 0.4165], ["Ti", 0.5221, 0.5694, 0.4885], ["O", 0.3302, 0.5493, 0.8061], ["O", 0.8597, 0.4713, 0.7257], ["Ti", 0.1464, 0.4135, 0.7763], ["O", 0.1111, 0.3657, 0.5134], ["O", 0.4804, 0.3551, 0.7068], ["Ti", 0.5152, 0.6816, 0.6031], ["Ti", 0.5125, 0.2268, 0.4384], ["O", 0.0393, 0.784, 0.5306], ["O", 0.2598, 0.7382, 0.3526], ["O", 0.3087, 0.8901, 0.4755], ["Hf", 0.1391, 0.0172, 0.2937], ["O", 0.9521, 0.1533, 0.4533], ["O", 0.5153, 0.7271, 0.5237], ["O", 0.3271, 0.137, 0.4585], ["O", 0.0733, 0.6593, 0.653], ["O", 0.948, 0.6719, 0.8015], ["Ti", 0.7563, 0.7171, 0.4182], ["O", 0.785, 0.5268, 0.5797], ["O", 0.3687, 0.405, 0.4596], ["Hf", 0.6245, 0.9464, 0.7139], ["O", 0.3558, 0.6925, 0.6089], ["O", 0.8349, 0.665, 0.3659], ["O", 0.6688, 0.1428, 0.8691], ["O", 0.0758, 0.0653, 0.2261], ["O", 0.1311, 0.1054, 0.7712], ["O", 0.9499, 0.4994, 0.3146], ["Ti", 0.7755, 0.1839, 0.4475], ["O", 0.1643, 0.2685, 0.3982], ["Ti", 0.369, 0.6634, 0.3866], ["O", 0.719, 0.3007, 0.4058], ["O", 0.2962, 0.2187, 0.3211], ["O", 0.2535, 0.582, 0.4429], ["O", 0.1567, 0.9019, 0.3914], ["Ti", 0.9702, 0.6682, 0.5871], ["O", 0.7959, 0.0865, 0.6732], ["O", 0.8901, 0.4549, 0.8935], ["O", 0.9113, 0.1314, 0.5734], ["O", 0.5147, 0.7409, 0.7472], ["O", 0.4514, 0.0847, 0.3696], ["O", 0.963, 0.2712, 0.3099], ["O", 0.0982, 0.0837, 0.5112], ["Ti", 0.4883, 0.2323, 0.306], ["O", 0.475, 0.8512, 0.4149], ["Ti", 0.8121, 0.2987, 0.3401], ["O", 0.7104, 0.5812, 0.8658], ["O", 0.966, 0.9134, 0.8504], ["O", 0.5794, 0.1078, 0.47], ["Ti", 0.1784, 0.5791, 0.632], ["O", 0.5108, 0.5172, 0.5673], ["Ti", 0.1272, 0.2589, 0.6709], ["Ti", 0.333, 0.2224, 0.7613], ["O", 0.2653, 0.7742, 0.7892], ["Ti", 0.8477, 0.9792, 0.6237], ["O", 0.9898, 0.0269, 0.3398], ["Ti", 0.822, 0.2811, 0.7024], ["Ti", 0.6962, 0.3472, 0.559], ["O", 0.8323, 0.3166, 0.5152], ["O", 0.0661, 0.2701, 0.83], ["Ti", 0.6819, 0.9806, 0.8478], ["Ti", 0.3353, 0.9495, 0.7473], ["O", 0.0743, 0.816, 0.2864], ["Ti", 0.6099, 0.1836, 0.7997], ["O", 0.0555, 0.5438, 0.5602], ["Ti", 0.352, 0.3643, 0.3717], ["O", 0.0063, 0.2917, 0.7182], ["O", 0.0447, 0.4846, 0.8055], ["O", 0.257, 0.353, 0.7258], ["O", 0.4137, 0.3655, 0.8072], ["O", 0.9088, 0.8779, 0.4507], ["O", 0.8151, 0.8706, 0.5625], ["Ti", 0.0628, 0.505, 0.4652], ["Hf", 0.4742, 0.5286, 0.7468], ["O", 0.716, 0.9939, 0.4873], ["O", 0.7765, 0.1167, 0.376], ["Hf", 0.5029, 0.9085, 0.5009], ["O", 0.2465, 0.9696, 0.6029], ["Ti", 0.7735, 0.5378, 0.7835], ["Ti", 0.8843, 0.9929, 0.5018], ["O", 0.0299, 0.0592, 0.6607], ["O", 0.141, 0.8534, 0.726], ["O", 0.4666, 0.552, 0.6622], ["O", 0.533, 0.9624, 0.7899], ["O", 0.0364, 0.6366, 0.4359], ["O", 0.593, 0.3425, 0.5013], ["O", 0.8334, 0.3202, 0.6238], ["Ti", 0.9596, 0.3221, 0.5699], ["Ti", 0.9716, 0.0569, 0.8134], ["O", 0.7017, 0.6059, 0.4785], ["Ti", 0.166, 0.26, 0.4761], ["O", 0.7797, 0.9715, 0.781], ["O", 0.5406, 0.8056, 0.8677], ["O", 0.9622, 0.8047, 0.6368], ["O", 0.3622, 0.5202, 0.3425], ["O", 0.6301, 0.1656, 0.7148], ["O", 0.1903, 0.5601, 0.7105], ["O", 0.6559, 0.3571, 0.8118], ["O", 0.5088, 0.996, 0.5775], ["Hf", 0.0672, 0.6409, 0.7434], ["O", 0.2758, 0.2701, 0.6226], ["H", 0.3692, 0.9966, 0.2475], ["H", 0.0155, 0.4796, 0.2949], ["H", 0.6207, 0.4368, 0.2442], ["H", 0.0274, 0.118, 0.2285], ["H", 0.7615, 0.5595, 0.8941], ["H", 0.613, 0.5065, 0.8701], ["H", 0.9479, 0.5468, 0.8771], ["H", 0.9757, 0.8372, 0.8328]]}, "definitions": "The barrier for holes is the channel's valence edge less the insulator's, and that for electrons is the insulator's conduction edge less the channel's. By our own rule, the glass's valence edge passes over one filled level for every 20 anions, which in oxides usually puts it 0.2 to 0.7 eV under the highest, and with nitrogen can put it further. Its conduction edge passes over up to as many empty levels that are spread over fewer than ten atoms.", "run_times": ["r²SCAN and HSE06 on the channel in our DFT code, 2 runs (3 to 12 atoms): 22 to 28 s each on 16 vCPUs (AMD EPYC, Intel Xeon).", "melt, quench and vibrations of the glass with PET-MAD, 6 runs (105 atoms): 1,801 to 2,863 s each on 4 vCPUs (AMD EPYC).", "r²SCAN relaxation of the glass in our DFT code, 6 runs (105 atoms): 238 to 705 s each on 16 vCPUs (AMD EPYC, Intel Xeon).", "levels of the glass in our DFT code, once with HSE06 and twice with dielectric-dependent PBE0, 6 runs (105 atoms): 349 to 1,155 s each on 16 vCPUs (AMD EPYC, Intel Xeon).", "melt and quench of the film with PET-MAD, 16 runs (132 atoms): 1,575 to 3,360 s each on 4 vCPUs (AMD EPYC).", "relaxation of the sheet on the film with PET-MAD and D3, 16 runs (168 atoms): 406 to 713 s each on 4 vCPUs (AMD EPYC).", "r²SCAN+rVV10 relaxation of the stack in our DFT code, 16 runs (168 atoms): 66 to 275 s each on 16 vCPUs (AMD EPYC, Intel Xeon)."]}